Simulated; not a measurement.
{"formula": "Ni21Sb2P6", "space_group": "Fm-3m", "property": "Mössbauer parameters", "of": {"nucleus": "121Sb"}, "method": {"name": "r²SCAN", "program": "dft", "known_error": "In our tests its isomer shifts missed 16 measured ones by 0.5 mm/s on average, and its quadrupole couplings missed 83 measured ones of various elements, three of them Sb's, by 10% in the median."}, "notes": ["The parameters are for atoms at rest. Velocities are for the γ ray of 37.13 keV.", "The isomer shift is against InSb, from the density at the nucleus by a straight line that is fitted to the measured shifts of 16 sites. In our tests that line put InSb itself at +0.47 mm/s, and not at zero. How well it ranks similar crystals hasn't been tested.", "The values leave out spin–orbit coupling."], "structure": {"cell": {"a": 11.018}, "sites": [["Ni", "4a", 0, 0, 0], ["Ni", "32f", 0.3825, 0.3825, 0.3825], ["Ni", "48h", 0, 0.1739, 0.1739], ["Sb", "8c", 0.25, 0.25, 0.25], ["P", "24e", 0.2623, 0, 0]], "relaxed_in": "r²SCAN", "starting_structure": "a calculated one from the Alexandria database"}, "values": {"sites": {"Sb": {"isomer_shift_mm_per_s": 0.67, "quadrupole_coupling_mm_per_s": 0}}}, "ground_state": {"method": "r²SCAN", "program": "dft", "energy_above_hull_meV_per_atom": 20, "magnetic_order": "none"}, "notes_on_the_results": {"notes": ["By Löwdin's projections, Sb's valence shell holds 1.69 s and 3.59 p electrons. These counts move charge from anions to cations, so they compare only between sites with like neighbours, and to about 0.03 electron. In a few test crystals an s electron was worth about −19 mm/s of shift, and a p electron +1."]}, "run_times": {"this_property": ["r²SCAN single point with electric field gradients (29 atoms, 7×7×7 k-mesh): 21 s on 16 vCPUs (Intel Xeon).", "r²SCAN single point with electric field gradients (29 atoms, 6×6×6 k-mesh): 52 s on 4 vCPUs (Intel Xeon).", "r²SCAN single point (29 atoms, 7×7×7 k-mesh): 25 s on 16 vCPUs (Intel Xeon).", "Together these used 16 vCPU-minutes."]}}